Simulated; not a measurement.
{"formula": "Sr2Zn7Si", "space_group": "P-4m2", "property": "relaxed structure and formation energy", "method": {"name": "r²SCAN", "program": "dft", "known_error": "On alloys and other crystals with few anions or none in our tests, it missed measured formation enthalpies by 0.05 eV per atom and volumes by 1.5% on average. Its competing phases and elements may have used any of our builds. Put on one zero, their energies agreed within 0.13 meV per atom in nine of ten, but about one magnetic run in fifty ended in another state."}, "notes": ["A learned potential took the relaxation's first steps, and DFT finished it. No distortion of lower symmetry was looked for, except any that an order of spins or orbitals brings, so the crystal may be unstable against one.", "The hull is built from a list of measured and predicted phases of these elements, in the same method. Most of those were relaxed by a learned potential and then loosely by DFT, which in a few left the potential's cell as it was.", "The states at the Fermi level are averaged over about 0.1 eV.", "A label such as Zn1 counts that element's sites, in the structure's order.", "The formation energy is relative to fcc Sr (ferromagnetic in r²SCAN, unlike the real metal; the moments lower that metal by about 8 meV per Sr atom), hcp Zn and diamond Si.", "Our list of phases has no other structure of this formula, so none was compared."], "values": {"formation_energy_eV_per_atom": -0.247, "energy_above_hull_meV_per_atom": 83, "cohesive_energy_eV_per_atom": 2.1, "band_gap_eV": 0.0, "states_at_fermi_level_per_eV_per_atom": 0.43, "unenhanced_sommerfeld_coefficient_mJ_per_K2_per_mol_of_atoms": 1.02, "density_g_per_cm3": 5.58, "volume_Å3_per_atom": 19.66, "magnetic_order": "none", "dimensions_of_bonding": 3, "is_polar": false, "nearest_neighbours_Å": {"Zn–Si": 2.55, "Zn–Zn": 2.55, "Sr–Zn": 3.28}, "neighbours": {"Sr": "14 Zn at 3.28 to 3.46 Å and 2 Si at 3.42 Å", "Zn1 and Zn2": "8 Zn (4 at 2.56 and 4 at 3.02 Å) and 4 Sr at 3.46 Å [distorted cuboctahedron]", "Zn3": "4 Zn at 2.55 Å, 4 Si at 3.02 Å and 4 Sr at 3.42 Å [distorted cuboctahedron]", "Zn4": "3 Zn (2 at 2.55 and 1 at 2.58 Å), 2 Si at 2.55 Å and 4 Sr at 3.28 Å", "Zn5": "5 Zn (4 at 2.56 and 1 at 2.58 Å) and 4 Sr at 3.29 Å", "Si": "8 Zn (4 at 2.55 and 4 at 3.02 Å) and 4 Sr at 3.42 Å [distorted cuboctahedron]"}, "lowest_mixture_of_other_formulas": [{"formula": "SrZn5", "space_group": "Pnma", "share_of_atoms": 0.523, "formation_energy_eV_per_atom": -0.26, "structure_is_from": "the Materials Project"}, {"formula": "SrZnSi", "space_group": "P6_3/mmc", "share_of_atoms": 0.3, "formation_energy_eV_per_atom": -0.519, "structure_is_from": "the Materials Project"}, {"formula": "Sr4Zn51", "space_group": "R-3", "share_of_atoms": 0.177, "formation_energy_eV_per_atom": -0.219, "structure_is_from": "the Materials Project"}], "energy_above_that_mixture_meV_per_atom": 83}, "structure": {"cell": {"a": 4.267, "c": 10.801}, "sites": [["Sr", "2g", 0, 0.5, 0.252], ["Zn", "1a", 0, 0, 0], ["Zn", "1b", 0.5, 0.5, 0], ["Zn", "1c", 0.5, 0.5, 0.5], ["Zn", "2g", 0, 0.5, 0.6298], ["Zn", "2g", 0, 0.5, 0.869], ["Si", "1d", 0, 0, 0.5]], "relaxed_in": "r²SCAN", "before_relaxation": {"source": "a calculated one from the Alexandria database", "space_group": "P-4m2", "cell": {"a": 4.277, "c": 11.127}, "sites": [["Sr", "2g", 0, 0.5, 0.256], ["Zn", "1a", 0, 0, 0], ["Zn", "1b", 0.5, 0.5, 0], ["Zn", "1c", 0.5, 0.5, 0.5], ["Zn", "2g", 0, 0.5, 0.6293], ["Zn", "2g", 0, 0.5, 0.8617], ["Si", "1d", 0, 0, 0.5]]}}, "notes_on_the_results": {"notes": ["No lower state came from starting with parallel spins."]}, "run_times": {"relaxation_and_ground_state": ["The learned potential PET-MAD, first guess at the structure, which DFT may not use (10 atoms): 19 s on 4 vCPUs (AMD EPYC).", "r²SCAN single point, 5 runs (10 atoms): from 9 s (192 k-points, light settings) to 33 s (192 k-points, spin-polarised, light settings) on 4 vCPUs, summing to 94 s.", "r²SCAN relaxation (10 atoms, 196 k-points, 6 steps): 27 s on 4 vCPUs (AMD EPYC).", "r²SCAN single point with band energies (10 atoms, 256 k-points, bands at 130 k-points): 13 s on 16 vCPUs (AMD EPYC).", "Together these used 13 vCPU-minutes."]}}